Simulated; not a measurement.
{"formula": "CuC6N2H4SCl", "space_group": "Ima2", "property": "electric field gradients and quadrupole couplings", "method": {"name": "r²SCAN+rVV10", "program": "dft", "known_error": "In our tests on 74 crystals, 83 quadrupole couplings of various elements lay typically 10% from the measured ones, and within 25% four times in five, though small ones can be far off."}, "notes": ["The gradients are for atoms at rest. Vzz is the tensor's principal value of largest size. A coupling is the size of eQVzz/h, for the isotope's tabulated quadrupole moment Q (Stone, IAEA, INDC(NDS)-0833, 2021). A site's number counts its element's sites in the structure's order.", "Our tests had no ²H, and no ¹⁴N in a molecule. Where water or a CH₃, NH₃ or NH₄ group turns, a measured coupling is an average, and can be far smaller.", "The remaining notes are on the crystal's structure and ground state.", "r²SCAN binds monovalent Cu in halides too weakly against divalent Cu and the metal, by 0.3 to 0.5 eV for each Cu atom in our tests against measurement. So it makes the real CuCl, CuBr and CuI unstable, and halides with less Cu too stable.", "r²SCAN+rVV10 puts Cu's and Ag's filled d levels too high, so such a compound's gap is typically 0.6 to 1.1 eV too narrow, and can close."], "caution": "Some of these results are doubtful; see the notes after them.", "values": {"sites": {"Cu": {"Vzz_1e21_V_per_m2": -5.08, "asymmetry": 0.75, "Vzz_axis": "at 27° to its shortest bond (to N)", "isotope": "63Cu", "quadrupole_coupling_size_MHz": 27.0, "highest_NQR_line_MHz": 14.7}, "C1": {"Vzz_1e21_V_per_m2": 2.38, "asymmetry": 0.48}, "C2": {"Vzz_1e21_V_per_m2": -2.51, "asymmetry": 0.46}, "C3": {"Vzz_1e21_V_per_m2": 3.45, "asymmetry": 0.15}, "N": {"Vzz_1e21_V_per_m2": -4.79, "asymmetry": 0.92, "isotope": "14N", "quadrupole_coupling_size_MHz": 2.37, "highest_NQR_line_MHz": 2.32}, "H1": {"Vzz_1e21_V_per_m2": 2.9, "asymmetry": 0.06, "isotope": "2H", "quadrupole_coupling_size_MHz": 0.2, "highest_NQR_line_MHz": 0.153}, "H2": {"Vzz_1e21_V_per_m2": 2.81, "asymmetry": 0.07, "isotope": "2H", "quadrupole_coupling_size_MHz": 0.194, "highest_NQR_line_MHz": 0.149}, "S": {"Vzz_1e21_V_per_m2": 22.2, "asymmetry": 0.46, "isotope": "33S", "quadrupole_coupling_size_MHz": 37.2, "highest_NQR_line_MHz": 19.2}, "Cl": {"Vzz_1e21_V_per_m2": -6.06, "asymmetry": 0.81, "isotope": "35Cl", "quadrupole_coupling_size_MHz": 12.0, "highest_NQR_line_MHz": 6.62}}}, "structure": {"cell": {"a": 12.108, "b": 3.728, "c": 15.456}, "sites": [["Cu", "4a", 0, 0, 0], ["C", "8c", 0.1323, 0.2376, 0.3085], ["C", "8c", 0.191, 0.1227, 0.8794], ["C", "8c", 0.1914, 0.0973, 0.2408], ["N", "8c", 0.1474, 0.5238, 0.4518], ["H", "8c", 0.043, 0.2559, 0.8082], ["H", "8c", 0.1472, -0.0135, 0.186], ["S", "4b", 0.25, 0.6522, 0.5137], ["Cl", "4a", 0, 0, 0.5948]], "relaxed_in": "r²SCAN+rVV10", "starting_structure": "a measured one from the Crystallography Open Database"}, "ground_state": {"method": "r²SCAN+rVV10", "program": "dft", "energy_above_hull_meV_per_atom": 294, "magnetic_order": "none"}, "notes_on_the_results": {"notes": ["By Löwdin's projections, Cu's d orbitals hold 9.69 electrons, and dxy + dx²−y² − (dxz + dyz)/2 − dz² is +0.07, with z along the axis of Vzz. These counts move charge from anions to cations, so they compare only between sites with like neighbours, and to about 0.03 electron. A positive imbalance makes Vzz more positive, but uneven p orbitals, which aren't counted, often outweigh it.", "Where the asymmetry is near 1, Vzz's sign and axis say little.", "The remaining notes are on the crystal's structure and ground state.", "Its volume ends 6% smaller than in the measured structure from which it began. The calculation leaves out thermal and zero-point expansion."]}, "run_times": {"this_property": ["r²SCAN+rVV10 single point with electric field gradients (30 atoms, 144 k-points): 18 s on 16 vCPUs (AMD EPYC).", "r²SCAN+rVV10 single point (30 atoms, 144 k-points): 26 s on 16 vCPUs (AMD EPYC).", "Together these used 12 vCPU-minutes."]}}